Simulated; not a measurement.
{"formula": "PdO2", "space_group": "P-3m1", "property": "band gap", "method": {"name": "HSE06, without phonons or spin–orbit coupling, but for the values that name the coupling", "program": "dft", "known_error": "We have no test on such crystals, and in our tests on nine compounds of Pd, Pt or Ir without moments, none an oxide, fluoride or chloride, HSE06 missed the measured gap by 0.3 eV on average, either way."}, "notes": ["HSE06's band edges were sought on its k-mesh, at points where the ground state's bands lie at or near their edges, and where its own levels pointed to a narrower gap. So a place that symmetry doesn't fix is usually taken from those bands, and is only rough.", "Coordinates of k are in the reciprocal axes of the conventional cell."], "caution": "The crystal's structure or ground state is in some doubt; see the notes after the results.", "structure": {"cell": {"a": 3.05, "c": 4.14}, "sites": [["Pd", "1a", 0, 0, 0], ["O", "2d", "1/3", "2/3", 0.2338]], "relaxed_in": "r²SCAN+rVV10", "starting_structure": "a calculated one from the Alexandria database"}, "values": {"band_gap_eV": 2.46, "gap_type": "indirect", "valence_top_at": "near k = (0.03, 0.11, 0.44)", "conduction_bottom_at": "near k = (0, 0.33, 0.32)", "least_direct_gap_eV": 2.88, "least_direct_gap_at": "near k = (0, 0.28, 0.3)", "band_gap_with_spin_orbit_eV": 2.46}, "ground_state": {"method": "r²SCAN+rVV10", "program": "dft", "energy_above_hull_meV_per_atom": 32, "band_gap_eV": 1.16, "magnetic_order": "none"}, "notes_on_the_results": {"notes": ["Spin–orbit coupling doesn't change the gap in r²SCAN on this structure, and so is taken not to change HSE06's.", "The remaining notes are on the crystal's structure and ground state.", "The crystal lies 32 meV per atom above another structure of this formula, one built by analogy with a form of PtO₂, in space group Pnnm."]}, "run_times": {"this_property": ["HSE06 single point with band energies (3 atoms, 525 k-points, bands at 5 k-points): 9 s on 16 vCPUs (AMD EPYC).", "r²SCAN single point, 2 runs (3 atoms): 4 s (288 k-points) and 5 s (1,152 k-points) on 4 vCPUs (AMD EPYC).", "r²SCAN single point with band energies, 3 runs (3 atoms, 288 k-points): from 4 s (bands at 31 k-points) to 6 s (bands at 197 k-points) on 4 vCPUs (AMD EPYC), summing to 15 s.", "r²SCAN+SOC single point with band energies (3 atoms, 288 k-points, with a search for the band edges over many further k-points): 7 s on 4 vCPUs (AMD EPYC).", "Together these used 4.5 vCPU-minutes.", "Of these, the runs added for a study of the band edges with spin–orbit coupling (methods run: r²SCAN, r²SCAN+SOC) used 2.1 vCPU-minutes.", "A calculation may also rest on runs that weren't added for it."]}}